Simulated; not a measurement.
{"formula": "Re2SCl8", "space_group": "C2/m", "property": "Bader charges", "method": {"name": "r²SCAN+rVV10, with Bader's analysis of the density", "program": "our DFT code", "known_error": "In our tests on over 100 crystals, our DFT code's and VASP's mean charges of an element differed by 0.01 e in the median, and by about 0.3 e at most, in perchlorates, where our DFT code's match a calculation with all the electrons."}, "notes": ["Sites are numbered by element in the order of the structure's list, and are given only where an element's atoms differ by 0.05 e or more.", "A Bader charge is not an oxidation state: in a salt it's usually smaller, and in an alloy it also counts how the atoms share the space.", "Our own script averages the atoms' charges, and gives any maximum of the density on a bond between two like atoms of a non-metal or metalloid to those atoms.", "The values leave out spin–orbit coupling."], "caution": "The crystal's structure or ground state is in some doubt; see the notes after the results.", "structure": {"cell": {"a": 7.592, "b": 10.521, "c": 7.393, "beta": 90.49}, "sites": [["Re", "4i", 0.1016, 0, 0.2641], ["S", "2a", 0, 0, 0], ["Cl", "4i", 0.1895, 0, 0.5958], ["Cl", "4i", 0.3916, 0, 0.2039], ["Cl", "8j", 0.0934, 0.2164, 0.2998]], "relaxed_in": "r²SCAN+rVV10", "starting_structure": "a calculated one from the Alexandria database"}, "values": {"mean_charges_e": {"Re": 1.79, "S": -0.3, "Cl": -0.41}, "charges_of_unlike_sites_e": {"Cl1": -0.46, "Cl2": -0.38, "Cl3": -0.4}, "mean_basin_volumes_Å3": {"Re": 12.9, "S": 24.8, "Cl": 28.6}}, "ground_state": {"method": "r²SCAN+rVV10", "program": "our DFT code", "energy_above_hull_meV_per_atom": 82, "magnetic_order": "none"}, "notes_on_the_results": {"notes": ["The basins leave out 5% of the cell, where the density is under 0.001 electrons per bohr³.", "The remaining notes are on the crystal's structure and ground state.", "In r²SCAN+rVV10, a gap as narrow as this crystal's is often half the real one, or less."]}, "run_times": {"this_property": ["Our DFT code, r²SCAN+rVV10 single point with Bader charges (11 atoms, 300 k-points): 7 s on 16 vCPUs (AMD EPYC)."]}}